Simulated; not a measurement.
{"formula": "Pd8In2S", "space_group": "P4/mmm", "property": "electron–phonon coupling and superconductivity", "method": {"name": "Harmonic phonons and their coupling to the electrons by linear response in r²SCAN, without spin–orbit coupling, and then the isotropic Eliashberg equations, with an assumed μ* of 0.13, the conventional value (arXiv:cond-mat/9604124), which we take at the phonons' root mean square energy", "program": "dft", "known_error": "In our tests on 39 superconductors it gave 0.3 to 5.5 times the measured transition temperature, and typically 1.3 times, on 20 its λ was typically 1.5 times the value inferred from experiment, and a few metals that hardly superconduct, or don't, got transitions of up to 12 K."}, "notes": ["The mesh of phonons stands for a supercell 11 Å wide. The electrons' smearing of 0.4 eV, with which the phonons were calculated, can hide a weak charge-density wave. For the sums over the Fermi surface, the phonons and their coupling were interpolated onto a much denser mesh.", "With an eighth of the points on the mesh for the Fermi surface, λ comes out within 1%. The full mesh's density of states is within 3% of the converged one. The phonons' own mesh wasn't refined. At q = (0, 0, 0.5), q = (0.5, 0, 0.5) and q = (0.5, 0.5, 0.5) in the reciprocal axes of the cell that is given, where a distortion would double the primitive cell, the phonons are merely interpolated, so an instability there could be missed.", "A transition temperature of zero means that none was found down to 0.1 K."], "structure": {"cell": {"a": 3.987, "c": 10.949}, "sites": [["Pd", "2e", 0, 0.5, 0.5], ["Pd", "2g", 0, 0, 0.3158], ["Pd", "4i", 0, 0.5, 0.1322], ["In", "2h", 0.5, 0.5, 0.3194], ["S", "1a", 0, 0, 0]], "relaxed_in": "r²SCAN", "starting_structure": "a calculated one, made by putting other elements into a structure from the Materials Project or the Crystallography Open Database and relaxing it with the learned potential PET-OMat"}, "values": {"electron_phonon_coupling_lambda": 0.23, "lambda_by_the_element_that_moves": {"Pd": 0.16, "In": 0.03, "S": 0.04}, "three_lowest_branches_share_of_lambda_percent": 24, "most_strongly_coupled_share_of_the_zone_that_gives_half_of_lambda_percent": 34, "superconducting_temperature_K": 0.0, "superconducting_temperature_at_other_mu_star_K": {"0.10": 0, "0.16": 0}, "superconducting_temperature_anisotropic_K": 0.0, "sommerfeld_coefficient_with_phonon_enhancement_mJ_per_K2_per_mol_of_formula_units": 9.8, "states_of_both_spins_at_fermi_level_per_eV_per_atom": 0.31, "plasma_energy_eV": 3.0, "root_mean_square_fermi_speed_1e6_m_per_s": 0.43, "coupling_weighted_logarithmic_mean_phonon_energy_meV": 14, "coupling_weighted_root_mean_square_phonon_energy_meV": 18, "lambda_times_mean_square_phonon_energy_meV2": 77, "phonon_energy_below_which_half_of_lambda_lies_meV": 13, "highest_phonon_energy_meV": 34}, "ground_state": {"method": "r²SCAN", "program": "dft", "energy_above_hull_meV_per_atom": 5, "magnetic_order": "none"}, "run_times": {"this_property": ["r²SCAN single point, 2 runs (11 atoms): 8 s (64 k-points) and 27 s (486 k-points) on 4 vCPUs (Intel Xeon).", "r²SCAN relaxation (11 atoms, 256 k-points, 4 steps): 4 s on 16 vCPUs (AMD EPYC).", "r²SCAN DFPT electron–phonon coupling with its ground state, Boltzmann resistivity and Eliashberg equations (11 atoms, 216 k-points, 8-point q-mesh, 4,096-point fine k- and q-mesh): 36 min on 60 vCPUs (Intel Xeon).", "Together these used 36 vCPU-hours."]}}